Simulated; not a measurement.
{"formula": "KAgNi2F6", "space_group": "P4/mmm", "property": "effective masses", "method": {"name": "r²SCAN+U without spin–orbit coupling or phonons, as the bare bands' conductivity masses, averaged over each edge's carriers at 300 K", "program": "The DFT code and BoltzTraP2 26.3.1"}, "notes": ["A carrier's mass is the harmonic mean over directions.", "The distance to the next band is the least at one k-point, among the states within 0.1 eV of the edge.", "Spin–orbit coupling splits a degenerate valence top, and can make the holes' density-of-states mass lighter.", "The moments are held in their order, which a real crystal may have lost at 300 K. Another order, even of nearly the same energy, can halve or double a heavy mass.", "Values are capped at 50 mₑ. A heavier mass is only rough, and the interpolation's noise can make it far too light.", "These masses can depend strongly on the U, and with the same U two codes differed by a quarter in one of our tests. Real carriers in such a crystal may hop as small polarons, which are left out.", "The remaining notes are on the crystal's structure and ground state.", "In our tests on five chlorides and bromides, the gap in r²SCAN with a U was up to 1.5 eV too narrow. We have tested no fluoride, whose gap may be several eV too narrow.", "r²SCAN+U can choose the wrong magnetic order, or give one to a crystal that really has none."], "caution": "Some of these results are doubtful; see the notes after them.", "structure": {"cell": {"a": 3.978, "c": 7.951}, "sites": [["K", "1a", 0, 0, 0], ["Ag", "1b", 0, 0, 0.5], ["Ni", "2h", 0.5, 0.5, 0.2525], ["F", "1c", 0.5, 0.5, 0], ["F", "1d", 0.5, 0.5, 0.5], ["F", "4i", 0, 0.5, 0.2549]], "relaxed_in": "r²SCAN+U (U = 2.4 eV on Ni)", "starting_structure": "a calculated one, made by putting other elements into a structure from the Materials Project or the Crystallography Open Database and relaxing it with the learned potential PET-OMat"}, "values": {"electron_mass_mₑ": 0.65, "electron_masses_by_direction_mₑ": {"in the ab plane": 0.58, "along c": 0.88}, "electron_density_of_states_mass_mₑ": 0.65, "effective_density_of_conduction_states_at_300_K_per_cm3": 1.3e+19, "distance_to_the_next_conduction_band_of_its_spin_eV": 1.25, "hole_mass_mₑ": 5.0, "hole_masses_by_direction_mₑ": {"in the ab plane": 3.4, "along c": "over 50"}, "hole_density_of_states_mass_mₑ": 8.2, "effective_density_of_valence_states_at_300_K_per_cm3": 5.9e+20, "distance_to_the_next_valence_band_of_its_spin_eV": 0.0}, "ground_state": {"method": "r²SCAN+U", "program": "dft", "energy_above_hull_meV_per_atom": 14, "magnetic_order": "antiferromagnetic"}, "notes_on_the_results": {"notes": ["Holes: 3.41 mₑ in the ab plane and 66 along c, with a harmonic mean of 4.99. Their density-of-states mass, with all bands and valleys, is 8.17 mₑ. Two bands of one spin meet at the edge, to within 5 meV.", "The magnetic cell is twice as large as the crystal's primitive cell. That folds the bands, so the next band can be the same one, brought from another wavevector."], "on_the_method": {"known_error": "We have no test on magnets or on bands as narrow as its holes', whose masses depend strongly on the functional and the U, and whose real carriers often hop as small polarons."}}, "run_times": {"this_property": ["r²SCAN+U single point with band energies, 6 runs (20 atoms, 150 k-points, spin-polarised): from 10 s (bands at 1 k-point) to 57 s (bands at 320 k-points) on 16 vCPUs, summing to 3.7 min.", "BoltzTraP2, band interpolation and Boltzmann transport (20 atoms, 30 bands, 257 irreducible k-points): 10 s on 4 vCPUs (Intel Xeon).", "Together these used 59 vCPU-minutes."]}}